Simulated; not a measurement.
{"formula": "K3AlF6", "space_group": "I4/m", "property": "relaxed structure and ground state", "method": {"name": "HSEsol", "program": "dft", "in_general": "The crystal is relaxed with density functional theory in a plane-wave PAW code, using HSEsol, a hybrid of PBEsol with a quarter of exact exchange at short range, with spin. DFT starts from a learned potential's guess (PET-MAD or PET-OMat) where that lies near the starting structure, and from the starting structure too where the guess goes far. A few collinear magnetic orders are tried wherever a moment survives, and the relaxation keeps the starting symmetry unless such an order lowers it. All this is at 0 K, for perfectly ordered crystals, without zero-point energy, spin–orbit coupling, a Hubbard U or long-range dispersion forces. Here r²SCAN relaxes each crystal first and searches its magnetic orders. HSEsol then relaxes it again on a coarser k-mesh, and its energy is corrected to the usual mesh by the change that r²SCAN shows between the two. In HSE06, where we tested it, that leaves an error of about 2 meV per atom in an insulator, and up to 20 in a metal. Where both functionals give a crystal no moments and a gap of over 0.15 eV, and r²SCAN shows that the coarser mesh displaces its structure, that is corrected in the same way.", "caveats": ["HSEsol keeps HSE06's screening length, which HSE06's authors chose partly by its agreement with 13 solids' measured band gaps, and this crystal may have been among them.", "This is β-K₃AlF₆, which is stable only when hot. The form at room temperature is a far larger superstructure, with other rotations of the AlF₆ octahedra."]}, "structure": {"cell": {"a": 13.212, "c": 8.529}, "sites": [["K", "2a", 0, 0, 0], ["K", "4d", 0, 0.5, 0.25], ["K", "8h", 0.2369, 0.4098, 0], ["K", "16i", 0.1027, 0.2191, 0.2295], ["Al", "2b", 0, 0, 0.5], ["Al", "8h", 0.0928, 0.6967, 0], ["F", "4e", 0, 0, 0.291], ["F", "8h", 0.0335, 0.3576, 0], ["F", "8h", 0.035, 0.8187, 0], ["F", "8h", 0.1472, 0.5739, 0], ["F", "8h", 0.2173, 0.7551, 0], ["F", "8h", 0.3769, 0.5625, 0], ["F", "16i", 0.0941, 0.6979, 0.2123]], "relaxed_in": "HSEsol", "starting_structure": "a calculated one from the Materials Project", "before_relaxation": {"space_group": "I4/m", "cell": {"a": 13.239, "c": 8.56}, "sites": [["K", "2a", 0, 0, 0], ["K", "4d", 0, 0.5, 0.25], ["K", "8h", 0.2368, 0.412, 0], ["K", "16i", 0.1064, 0.2148, 0.226], ["Al", "2b", 0, 0, 0.5], ["Al", "8h", 0.0927, 0.6957, 0], ["F", "4e", 0, 0, 0.2902], ["F", "8h", 0.0385, 0.3467, 0], ["F", "8h", 0.0479, 0.8236, 0], ["F", "8h", 0.1353, 0.5682, 0], ["F", "8h", 0.2222, 0.7432, 0], ["F", "8h", 0.3762, 0.5618, 0], ["F", "16i", 0.0942, 0.6976, 0.2126]]}}, "values": {"volume_Å3_per_atom": 14.89, "density_g_per_cm3": 2.88, "formation_energy_eV_per_atom": -3.327, "band_gap_eV": 8.85, "least_direct_gap_eV": 8.85, "magnetic_order": "none"}, "notes_on_the_results": {"notes": ["Relaxed K₃AlF₆: space group I4/m, 50 atoms in the primitive cell, 14.89 Å³ per atom, 2.88 g/cm³", "Neighbours: K1 has 6 F (4 at 2.44 and 2 at 2.48 Å) [KF₆ octahedron]. K2 has 12 F (4 at 2.88, 4 at 2.91 and 4 at 3.05 Å) [KF₁₂ cuboctahedron]. K3 has 7 F at 2.47 to 2.77 Å [distorted KF₇ pentagonal bipyramid]. K4 has 11 F at 2.69 to 3.29 Å. Al1 and Al2 have 6 F at 1.77 to 1.82 Å [AlF₆ octahedron]. F1 and F4 have 1 Al at 1.77 to 1.78 Å and 5 K (1 at 2.47 to 2.48 and 4 at 2.93 to 3.24 Å). F2 has 1 Al at 1.82 Å and 5 K (1 at 2.77, 2 at 2.83 and 2 at 2.88 Å). F3 and F5 have 1 Al at 1.78 to 1.82 Å and 5 K (3 at 2.44 to 2.72 and 2 at 3.18 to 3.29 Å). F6 has 1 Al at 1.82 Å and 4 K (3 at 2.69 and 1 at 2.74 Å). F7 has 1 Al at 1.81 Å and 5 K (1 at 2.51 and 4 at 2.81 to 3.11 Å). The shortest K–Al distance is 3.43 Å and K–K 3.49 Å.", "Formation energy: −3.327 eV per atom, from bcc K (space group Im-3m), fcc Al (space group Fm-3m) and F₂ molecules.", "Magnetism: no moments.", "r²SCAN had relaxed the crystal to 15.08 Å³ per atom.", "Band gap (HSEsol): 8.85 eV, direct, at Γ. On this structure r²SCAN's gap is 7.63 eV, and direct."]}, "run_times": {"this_calculation": ["The learned potential PET-MAD, first guess at the structure, which DFT may not use (50 atoms): 13 s on 4 vCPUs (Intel Xeon).", "r²SCAN single point, 3 runs (50 atoms): from 13 s to 30 s (both of those: 48 k-points) on 16 vCPUs, summing to 63 s.", "r²SCAN single point (50 atoms, 2×2×2 k-mesh): 13 s on 4 vCPUs (AMD EPYC).", "r²SCAN relaxation (50 atoms, 3×3×3 k-mesh, 6 steps): 13 s on 16 vCPUs (AMD EPYC).", "HSEsol relaxation (50 atoms, 2×2×2 k-mesh, 9 steps): 23 min on 16 vCPUs (Intel Xeon).", "r²SCAN single point with band energies, 2 runs (50 atoms, 3×3×3 k-mesh): 46 s (bands at 20 k-points) and 55 s (bands at 26 k-points) on 16 vCPUs (Intel Xeon).", "HSEsol single point with band energies (50 atoms, 3×3×3 k-mesh, bands at 2 k-points): 5.2 min on 32 vCPUs (AMD EPYC).", "Together these used 9.8 vCPU-hours."]}}